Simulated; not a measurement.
{"formula": "ScCoNiAl", "space_group": "F-43m", "property": "orbital make-up of the electronic states", "method": {"name": "r²SCAN, with Löwdin's projections of the states", "program": "our DFT code", "known_error": "In our tests on 61 crystals, our DFT code and VASP agreed within 0.05 eV on a centre and 1 point on a share nine times in ten, but another choice of orbitals often changes a share by 10 to 60% of itself, and typically moves a centre by 0.1 eV, or by 0.3 for an early metal's d and 0.7 for a metal's p."}, "notes": ["Our DFT code projects the states on free atoms' orbitals, made orthogonal by Löwdin's method, and our own script averages over energy, so counts and shares are approximate.", "A shell's centre is the mean energy of the middle 80% of its filled states, over all its element's atoms, and its marks are the means around their 10% and 90% points. Its count includes its share of the bonds, so a formally empty shell has one too.", "Energies are from the Fermi level, and states are counted down to −12 eV, or −17 for Sc 3d and Al 3p. A shell may have gaps between its marks, so its centre is a mean and needn't be a level. Weight in a distant band can pull a mark far out, and the centre too.", "Densities of states are of both spins, and are converged to about 5%, except beside narrow peaks and in dips. Those at the Fermi level are averaged over about 0.1 eV, so beside a steep edge they take in its tail.", "The rest of the states lies in shells that aren't named, such as most elements' outer s, or in no orbital, as between the atoms. Most metals' empty p shells aren't projected on, so their neighbours' counts and shares take in part of that weight.", "The d shell of Sc is wide enough to take in part of the neighbours' states, so its weight in the filled states and at the Fermi level can be too high.", "The remaining notes are on the crystal's structure and ground state.", "r²SCAN can give a metal moments that are too large, or that the real one lacks, and can choose the wrong order."], "caution": "The crystal's structure or ground state is in some doubt; see the notes after the results.", "values": {"filled_shells": {"Sc 3d": {"electrons_per_atom": 2.1, "centre_eV": -2.33, "lower_mark_eV": -5.0, "upper_mark_eV": -0.5}, "Co 3d": {"electrons_per_atom": 7.9, "centre_eV": -2.02, "lower_mark_eV": -3.5, "upper_mark_eV": -1.0}, "Ni 3d": {"electrons_per_atom": 8.8, "centre_eV": -2.2, "lower_mark_eV": -3.3, "upper_mark_eV": -1.3}, "Al 3p": {"electrons_per_atom": 2.7, "centre_eV": -3.03, "lower_mark_eV": -5.3, "upper_mark_eV": -0.7}}, "states_at_the_fermi_level_per_eV_per_atom": 0.37, "mean_states_per_eV_per_atom_in_ranges_from_the_fermi_level": {"−1.5 to 0 eV": 0.96, "−0.3 to 0 eV": 0.36, "0 to 0.3 eV": 0.35, "0 to 1.5 eV": 0.51}, "shares_at_the_fermi_level_percent": {"Sc 3d": 29, "Ni 3d": 22, "Co 3d": 18, "Al 3p": 17, "the rest": 14}, "states_at_the_fermi_level_per_eV_per_atom_of_its_element": {"Sc 3d": 0.43, "Co 3d": 0.27, "Ni 3d": 0.33, "Al 3p": 0.26}}, "structure": {"cell": {"a": 6.014}, "sites": [["Sc", "4a", 0, 0, 0], ["Co", "4c", 0.25, 0.25, 0.25], ["Ni", "4d", 0.75, 0.75, 0.75], ["Al", "4b", 0.5, 0.5, 0.5]], "relaxed_in": "r²SCAN", "starting_structure": "a calculated one from the Open Quantum Materials Database"}, "ground_state": {"method": "r²SCAN", "program": "our DFT code", "energy_above_hull_meV_per_atom": 0, "magnetic_order": "antiferromagnetic", "kind_of_order_is_decided_in_this_method": false}, "repeats": [{"of": "the analysis of the shells", "report": ["Our own script projected VASP's r²SCAN states of our DFT code's structure on free atoms' orbitals, made orthogonal by Löwdin's method, so counts and shares are approximate.", "Filled states per atom, of the shells that this analysis covers, with their centre, and in brackets their mean energies around the 10% and the 90% mark: Sc 3d, 2.1 electrons at −2.34 eV (−5.02 to −0.53); Co 3d, 7.9 electrons at −2.03 eV (−3.53 to −0.99); Ni 3d, 8.8 electrons at −2.20 eV (−3.29 to −1.31); Al 3p, 2.7 electrons at −3.04 eV (−5.33 to −0.72).", "Energies are from the Fermi level, and states are counted down to −12 eV, or −17 for Sc 3d and Al 3p. A shell may have gaps between its marks, and a little weight in a distant band can pull either one far out. The d shell of Sc is wide enough to take in part of its neighbours' states, so its count can be too high."]}, {"of": "the analysis of the Fermi level", "report": ["Our own script projected VASP's r²SCAN states of our DFT code's structure on free atoms' orbitals, made orthogonal by Löwdin's method, so counts and shares are approximate.", "States at the Fermi level, per eV and per atom of each element: Sc 3d 0.434, Co 3d 0.265, Ni 3d 0.330 and Al 3p 0.264. So the states there are 29% Sc 3d, 18% Co 3d, 22% Ni 3d, 18% Al 3p and 14% in other orbitals. The d shell of Sc is wide enough to take in part of its neighbours' states, so its share can be too high.", "All the states, of both spins, per eV and atom: 0.375 at the Fermi level. Below it they average 0.359 over 0.3 eV and 0.963 over 1.5 eV, and above it 0.343 and 0.509.", "Within 1.5 eV of the Fermi level, and averaged over about 0.1 eV, that density is highest (2.11) at −1.40 eV. It is lowest (0.33) at +0.25 eV."]}], "notes_on_the_results": {"notes": ["Within 1.5 eV of the Fermi level the density of states, per eV and atom and averaged over about 0.1 eV, is highest (2.10) at −1.40 eV. Within 1.5 eV of the Fermi level it is lowest (0.33) at +0.25 eV.", "The remaining notes are on the crystal's structure and ground state.", "The magnetic order is undecided, since the lowest states are too close to rank with confidence."]}, "run_times": {"this_property": ["Our DFT code, r²SCAN single point with density of states (8 atoms, 384 k-points, 2,816-point k-mesh for the density of states, spin-polarised): 52 s on 16 vCPUs (AMD EPYC)."]}}